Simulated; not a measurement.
{"formula": "Au0.492Al0.508", "space_group": "Fm-3m", "property": "random alloy", "of": {"alloy": "Au1-xAlx", "x": 0.508}, "method": {"name": "r²SCAN on a special quasirandom cell of 63 atoms, at 0 K and without the entropy of mixing", "program": "The DFT code, and icet 4.0 for the arrangement", "known_error": "In our tests on six alloys of two metals, the mixing energy missed the measured or fitted one by 17 meV per atom on average, and by 48 in Cu–Au."}, "notes": ["Neither end member was found to have moments, and the cell was calculated without spin.", "The distances are means over each shared site's 12 nearest atoms in the structure that is given, and leave out any bond that the cell has formed since.", "The formation energy is relative to fcc Al and fcc Au.", "Our list of phases has no other structure of this formula, so none was compared."], "caution": "Some of these results are doubtful; see the notes after them.", "structure": {"cell": {"a": 4.147}, "sites": [[{"Au": 0.492, "Al": 0.508}, "4a", 0, 0, 0]], "relaxed_in": "r²SCAN", "starting_structure": "one between the relaxed Au and Al, both begun in the structure of Au, which is a measured one from the Crystallography Open Database"}, "values": {"mixing_energy_meV_per_atom": -243.7, "interaction_parameter_eV_per_shared_site": -0.975, "formation_energy_eV_per_atom": -0.244, "density_g_per_cm3": 10.37, "volume_Å3_per_atom": 17.71, "volume_above_vegards_law_percent": 6.8, "mean_lengths_of_the_given_structures_bonds_Å": {"Au–Au": 3.29, "Au–Al": 2.91, "Al–Al": 3.26}}, "ground_state": {"method": "r²SCAN", "program": "dft", "energy_above_hull_meV_per_atom": 166}, "notes_on_the_results": {"notes": ["The cell didn't keep the structure that is given, since its atoms moved up to 2.1 Å from their sites and it was strained by 7%, so its values are those of a distorted form.", "Among measured and predicted phases the hull is of Au3Al2 (Pnma) and AuAl2 (Fm-3m), and lies 410 meV per atom below the end members in this structure, from which the mixing energy is taken.", "The mixing energy takes the end members on their usual meshes, and would be −241.5 meV per atom with them on the cell's own k-points. In our tests on small cells of metals, the k-points left errors of up to 4 meV per atom in the mixing energy.", "The structure is the supercell's average, in Au's symmetry, and the atoms lie up to 2.11 Å from its sites. A learned potential took the relaxation's first steps, and DFT finished it."]}, "run_times": {"this_property": ["r²SCAN single point, 7 runs (1 atom): from 1 s (14×14×14 k-mesh, light settings) to 22 s (7,560 k-points) on 4 vCPUs, summing to 41 s.", "r²SCAN single point (63 atoms, 120 k-points): 14 min on 16 vCPUs (AMD EPYC).", "r²SCAN relaxation, 6 runs (1 atom): from 2 s (18×18×18 k-mesh, 2 steps) to 10 s (23×23×23 k-mesh, 4 steps) on 4 vCPUs, summing to 27 s.", "r²SCAN relaxation (63 atoms, 48 k-points, 6 steps): 25 min on 16 vCPUs (AMD EPYC).", "r²SCAN single point with band energies, 2 runs (1 atom, 14×14×14 k-mesh): 1 s (bands at 376 k-points) and 2 s (bands at 332 k-points) on 4 vCPUs.", "r²SCAN single point with density of states (1 atom, 20×20×20 k-mesh): 2 s on 4 vCPUs (Intel Xeon).", "r²SCAN+SOC single point with density of states (1 atom, 20×20×20 k-mesh): 10 s on 4 vCPUs (Intel Xeon).", "The learned potential PET-MAD, first guess at the structure, which DFT may not use (1 atom): 11 s on 4 vCPUs (AMD EPYC).", "The learned potential PET-MAD, relaxations of the shaken end members, with the choice of their supercell (63 atoms): 56 s on 4 vCPUs (AMD EPYC).", "icet and the learned potential PET-MAD, search for a special quasirandom structure, and its relaxation to start DFT from (63 atoms): 1.8 min on 4 vCPUs (Intel Xeon).", "r²SCAN relaxation, unconverged (63 atoms, 48 k-points, 6 steps): 16 min on 16 vCPUs (AMD EPYC).", "Together these used 15 vCPU-hours.", "Of these, the runs added for a random alloy's supercell used 15 vCPU-hours.", "Its runs, timed or not, include those on its pure end members."]}}